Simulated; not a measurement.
{"formula": "Sr3Ga8Ti3O20", "space_group": "P-1", "property": "band gap and magnetic moments under pressure", "method": {"name": "r²SCAN+U (U = 1.4 eV on Ti), from cells of slightly less and more volume with the shape and atoms relaxed, at 0 K", "program": "dft", "known_error": "In our tests of r²SCAN on nine mostly stiff crystals without moments, the gap's dE/d ln V was on average 1.0 eV from the measured one and its dE/dP 7 meV per GPa, though a soft crystal's error per GPa can be many times that, and those tests say nothing of a magnet's slopes."}, "notes": ["The remaining notes are on the crystal's structure and ground state.", "The crystal's structure is within 0.1 Å of space group C2/m.", "r²SCAN+U can choose the wrong magnetic order, or give one to a crystal that really has none.", "A U can give moments to a compound with one d electron that really has none, as it does the metal SrVO₃, and VO₂, whose ions really pair.", "With a U, an order of the d orbitals can distort a crystal far more than it really does."], "caution": "Some of these results are doubtful; see the notes after them.", "values": {"gap_slope_with_pressure_meV_per_GPa": null, "gap_slope_with_log_volume_eV": null, "log_moment_slope_with_log_volume": 0.08, "hydrostatic_bulk_modulus_GPa": 88.7}, "structure": {"cell": {"a": 5.132, "b": 9.773, "c": 9.831, "alpha": 73.65, "beta": 75.32, "gamma": 75.4}, "sites": [["Sr", "1a", 0, 0, 0], ["Sr", "2i", 0.2877, 0.7211, 0.7243], ["Ga", "2i", 0.1679, 0.5766, 0.1409], ["Ga", "2i", 0.1693, 0.1404, 0.5759], ["Ga", "2i", 0.3437, 0.0118, 0.2788], ["Ga", "2i", 0.3481, 0.2786, 0.0101], ["Ti", "1g", 0, 0.5, 0.5], ["Ti", "2i", 0.4932, 0.3651, 0.6353], ["O", "2i", 0.01, 0.7164, 0.997], ["O", "2i", 0.0144, 0.9956, 0.7155], ["O", "2i", 0.0954, 0.6943, 0.4563], ["O", "2i", 0.0985, 0.4612, 0.6951], ["O", "2i", 0.3543, 0.1245, 0.3956], ["O", "2i", 0.3554, 0.3958, 0.1235], ["O", "2i", 0.3893, 0.4371, 0.4297], ["O", "2i", 0.4211, 0.67, 0.1654], ["O", "2i", 0.4307, 0.1658, 0.6644], ["O", "2i", 0.4969, 0.9062, 0.9045]], "relaxed_in": "r²SCAN+U (U = 1.4 eV on Ti)", "starting_structure": "a calculated one from the Materials Project"}, "ground_state": {"method": "r²SCAN+U", "program": "dft", "energy_above_hull_meV_per_atom": 48, "band_gap_eV": 0.83, "magnetic_order": "antiferromagnetic", "kind_of_order_is_decided_in_this_method": false}, "notes_on_the_results": {"notes": ["With 2% less and more volume (steps of 0.02 in ln V), and the shape and atoms relaxed, in the same magnetic order, the pressure changes by +1.87 and −1.67 GPa, which is a bulk modulus of 88.7 GPa. Each 1% of volume changes a by 0.30%, b by 0.47% and c by 0.47%, and the angles too.", "The r²SCAN+U gap changes by +24 meV when squeezed and by −13 meV when stretched. Those make no single slope. The squeezed side alone gives a dE/d ln V of −1.18 eV and the stretched side −0.67, and neither counts as a result.", "The least direct gap changes by +17 meV when squeezed and by −14 meV when stretched, so its dE/d ln V is −0.78 eV and its dE/dP is 8.8 meV per GPa.", "The integral of the spin density's size, which is 0.06 μB per atom, changes by −0.34% when squeezed and by −0.02% when stretched, so d ln m/d ln V is 0.08.", "A slope of under 1 eV in the volume is within the method's error, so even its sign is unsure.", "The remaining notes are on the crystal's structure and ground state.", "The crystal's relaxation began in space group C2/m with 34 atoms in the primitive cell, and didn't keep that symmetry.", "Against the structure on which the magnetic orders were first compared, the lowest one's relaxation strains the crystal by up to 1.2% and shifts atoms by up to 0.11 Å."]}, "run_times": {"this_property": ["r²SCAN+U relaxation in a fixed cell, 9 runs (68 atoms, 48 k-points, spin-polarised): from 2.4 min (1 step) to 19 min (6 steps) on 16 vCPUs, summing to 1.7 h.", "r²SCAN+U single point with band energies, 3 runs (68 atoms, 48 k-points, bands at 71 k-points, spin-polarised): 2.9 to 6.3 min each on 16 vCPUs, summing to 14 min.", "Together these used 31 vCPU-hours."]}}